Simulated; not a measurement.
{"material": "amorphous Zr₆₃Bi₂₆Nb₆Ta₅ oxide", "family": "optical oxide films and glasses", "design": {"base": "Zr", "second": "Bi", "second_percent": 26, "third": "Nb", "third_percent": 6, "fourth": "Ta", "fourth_percent": 5}, "nominal_atomic_percent": {"Bi": 8.89, "Nb": 2.05, "O": 65.81, "Ta": 1.71, "Zr": 21.54}, "method": "One cell of this glass, which learned potentials quenched from the melt and DFT then relaxed. One cell's values scatter about the glass's. Springs kept the hot anions from pairing. So fast a quench leaves more disorder than a real glass has, and the composition may really crystallise or unmix. VASP then calculated the cells in r²SCAN+rVV10 at one k-point, without spin. A cell counts as relaxed if no force is over 0.15 eV/Å. A learned potential proposes how the ions follow a strain or a field, and directions in which it slides are pinned. That can leave one cell's modulus a fifth too high. The moduli are Voigt's averages, an upper bound. Neighbours are counted within 1.32 times the cation's usual distance to its three nearest anions, and their means are over the cations. The mean bond length averages each kind of bond's median. The formation energy is from the elements' crystals and molecules, whose runs had their own cutoff and k-meshes, with no correction. The electrons' responses are plain r²SCAN's. The spectrum is of independent electrons on a finer mesh, with the empty bands raised by HSE06's shift. Tauc's line is fitted where α is 30,000 to 200,000 per cm, and no gap is given where it ends well below the cells' lowest transitions. The index is at 633 nm, from ε∞ in a finite field, with that spectrum's dispersion.", "check_against_measurements": {"summary": "Against measurements on dense films and bulk glasses of oxides and oxynitrides, this method's mean error, and its root-mean-square error in a change, were: density 1% low and 5% (45 cases); Young's modulus 18% low and 21% (29 cases); index 1% high and 3% (34 cases); dielectric constant κ 3% low and 37% (76 cases); Tauc gap 13% low and 23% (31 cases, and 1 with no value). Over amorphous materials of all sorts, they were 1% high and 2% for 50 bond lengths, and 1% high and 13% for 53 coordination numbers. No formation energy or thermal conductivity was compared.", "properties": {"density": {"bar": "met", "least_change_taken_as_resolved": "12%"}, "Young's modulus": {"bar": "missed, with an error in a change of 21% (23% among films), against a bar of 11% and 64% for predicting no change", "least_change_taken_as_resolved": "26%"}, "refractive index": {"bar": "missed, with an error in a change of 4.1% among films, against a bar of 3.5% and 19% for predicting no change", "least_change_taken_as_resolved": "7%"}, "dielectric constant κ": {"bar": "missed, with an error in a change of 37% (45% among films), against a bar of 15% and 90% for predicting no change", "least_change_taken_as_resolved": "57%"}, "Tauc gap": {"bar": "missed, with an error in a change of 23%, against a bar of 9% and 39% for predicting no change", "least_change_taken_as_resolved": "26%"}, "mean bond length": {"bar": "missed, with an error in a change of 2.7% among films, against a bar of 2% and 22% for predicting no change", "least_change_taken_as_resolved": "4%"}, "mean coordination number": {"bar": "missed, with an error in a change of 13% (15% among films), against a bar of 10% and 69% for predicting no change", "least_change_taken_as_resolved": "17%"}}}, "atoms_in_the_cell": {"Bi": 8, "Nb": 2, "O": 64, "Ta": 2, "Zr": 21}, "density_g_per_cm3": 6.456, "youngs_modulus_gpa": 100.669, "mean_coordination": 6.152, "mean_bond_length_angstrom": 2.166, "formation_energy_ev_per_atom": -3.068, "bulk_modulus_gpa": 88.714, "shear_modulus_gpa": 38.398, "failures": [], "structure_from_the_learned_potential": {"cubic_cell_side_angstrom": 11.017, "positions_angstrom": {"Bi": [[6.238, 5.898, 4.756], [10.087, 0.702, 6.187], [3.889, 2.643, 9.538], [1.444, 9.112, 5.199], [9.634, 4.409, 6.778], [8.064, 8.941, 4.665], [9.488, 8.405, 8.044], [1.456, 10.718, 8.712]], "Nb": [[10.217, 10.782, 2.608], [6.034, 5.353, 0.769]], "O": [[6.335, 10.044, 2.672], [2.625, 9.364, 0.32], [8.071, 11.009, 5.731], [5.895, 0.078, 7.188], [10.568, 4.657, 10.442], [2.1, 4.099, 10.563], [10.479, 0.523, 8.422], [1.869, 0.651, 6.782], [0.457, 0.732, 0.001], [5.937, 1.762, 10.591], [10.34, 6.6, 8.853], [2.301, 3.572, 3.588], [9.565, 3.968, 2.504], [0.918, 0.815, 2.912], [0.287, 2.596, 5.509], [6.365, 3.4, 5.071], [3.524, 9.829, 5.43], [6.821, 1.865, 2.327], [4.149, 5.213, 4.864], [2.857, 4.498, 8.143], [2.794, 5.638, 2.017], [4.669, 4.143, 0.476], [8.619, 4.268, 8.605], [1.886, 4.768, 5.904], [7.834, 0.927, 8.918], [6.947, 7.217, 0.532], [9.589, 6.512, 0.923], [0.592, 9.226, 7.088], [5.184, 1.077, 4.957], [4.583, 6.713, 10.777], [8.873, 0.354, 1.21], [5.978, 5.511, 2.623], [0.461, 7.028, 2.782], [2.144, 6.953, 8.109], [3.607, 2.511, 6.307], [3.683, 8.084, 2.719], [3.272, 1.61, 0.465], [0.652, 9.633, 1.956], [6.554, 5.15, 9.777], [5.512, 8.927, 8.864], [5.606, 10.302, 0.283], [3.997, 0.518, 8.732], [7.857, 9.792, 10.188], [10.502, 9.34, 10.288], [9.26, 2.292, 10.622], [5.911, 8.077, 4.661], [10.143, 10.017, 4.275], [1.363, 6.947, 10.968], [0.872, 3.02, 1.457], [4.381, 2.615, 2.571], [0.255, 3.991, 8.035], [7.653, 4.17, 0.608], [9.178, 9.032, 1.896], [9.601, 1.568, 3.299], [0.111, 4.931, 4.044], [3.738, 10.918, 2.519], [6.17, 2.719, 7.876], [8.552, 6.552, 3.704], [8.813, 2.447, 6.525], [1.726, 2.053, 8.962], [7.848, 7.144, 8.869], [2.384, 7.181, 5.372], [4.945, 6.35, 7.33], [8.833, 7.709, 6.176]], "Ta": [[9.918, 5.871, 2.748], [3.116, 5.961, 6.883]], "Zr": [[1.169, 5.586, 9.376], [1.711, 2.913, 6.963], [8.754, 5.705, 10.077], [8.488, 2.432, 1.638], [10.884, 8.162, 0.788], [2.897, 3.638, 1.533], [2.092, 0.032, 1.266], [3.996, 0.452, 6.571], [0.397, 2.794, 10.472], [3.139, 7.493, 0.871], [2.032, 5.685, 3.943], [6.027, 10.813, 9.283], [0.238, 2.862, 3.436], [7.331, 2.873, 9.444], [7.26, 9.166, 0.988], [4.494, 3.056, 4.502], [4.677, 9.427, 3.705], [9.392, 0.168, 10.158], [5.269, 0.941, 1.516], [5.818, 7.03, 9.036], [6.861, 1.65, 6.219]]}}, "structure_relaxed_by_dft": {"cubic_cell_side_angstrom": 10.989, "positions_angstrom": {"Bi": [[6.235, 5.841, 4.788], [10.055, 0.712, 6.203], [3.881, 2.665, 9.486], [1.409, 9.126, 5.187], [9.634, 4.423, 6.755], [8.044, 8.838, 4.651], [9.464, 8.392, 7.996], [1.457, 10.702, 8.738]], "Nb": [[10.142, 10.789, 2.642], [6.015, 5.308, 0.767]], "O": [[6.42, 9.811, 2.726], [2.345, 9.238, 0.419], [8.033, 10.971, 5.713], [5.88, 0.056, 7.162], [10.545, 4.663, 10.427], [2.105, 4.062, 10.518], [10.465, 0.607, 8.431], [1.834, 0.655, 6.734], [0.475, 0.724, 10.985], [5.895, 1.749, 10.504], [10.333, 6.599, 8.82], [2.264, 3.589, 3.58], [9.541, 4.036, 2.468], [0.904, 0.866, 2.962], [0.227, 2.646, 5.519], [6.329, 3.374, 5.003], [3.501, 9.784, 5.433], [6.774, 1.88, 2.253], [4.13, 5.204, 4.859], [2.836, 4.501, 8.11], [2.796, 5.612, 1.999], [4.65, 4.083, 0.485], [8.596, 4.3, 8.593], [1.865, 4.769, 5.884], [7.811, 0.908, 8.887], [7.074, 7.093, 0.452], [9.697, 6.587, 0.889], [0.533, 9.226, 7.092], [5.125, 1.039, 4.921], [4.634, 6.706, 10.803], [8.86, 0.396, 1.208], [5.95, 5.508, 2.616], [0.534, 7.06, 2.785], [2.195, 6.969, 8.114], [3.602, 2.506, 6.317], [3.663, 8.038, 2.776], [3.261, 1.598, 0.444], [0.635, 9.672, 2.089], [6.459, 5.071, 9.724], [5.488, 8.873, 8.863], [5.624, 10.245, 0.322], [3.967, 0.481, 8.717], [7.859, 9.734, 10.165], [10.52, 9.333, 10.212], [9.227, 2.296, 10.58], [5.863, 8.023, 4.757], [10.067, 10.01, 4.303], [1.408, 6.857, 10.945], [0.837, 2.996, 1.435], [4.305, 2.564, 2.571], [0.255, 3.946, 8.057], [7.67, 4.193, 0.568], [9.204, 9.045, 1.868], [9.545, 1.624, 3.308], [0.093, 4.983, 4.047], [3.768, 10.836, 2.454], [6.16, 2.702, 7.811], [8.506, 6.622, 3.619], [8.754, 2.461, 6.537], [1.743, 2.033, 8.926], [7.82, 7.089, 8.803], [2.342, 7.18, 5.382], [4.969, 6.299, 7.254], [8.901, 7.566, 6.143]], "Ta": [[9.918, 5.934, 2.712], [3.116, 5.955, 6.854]], "Zr": [[1.175, 5.591, 9.347], [1.698, 2.902, 6.937], [8.742, 5.737, 10.099], [8.466, 2.466, 1.619], [0.044, 8.234, 0.76], [2.856, 3.614, 1.516], [2.049, 0.06, 1.34], [3.969, 0.434, 6.566], [0.372, 2.792, 10.395], [3.155, 7.42, 0.928], [2.024, 5.715, 3.934], [6.017, 10.759, 9.253], [0.216, 2.919, 3.43], [7.321, 2.894, 9.367], [7.289, 9.063, 0.987], [4.447, 3.033, 4.489], [4.701, 9.386, 3.731], [9.356, 0.169, 10.127], [5.215, 0.992, 1.407], [5.813, 6.968, 8.983], [6.844, 1.621, 6.165]]}}, "run_times": ["melt and quench on the learned potential PET-MAD-S 1.6 (with VASP's single points, to correct its pressure), 6 runs (96 to 102 atoms): 5,516 to 8,017 s each on 4 vCPUs (AMD EPYC).", "r²SCAN+rVV10 relaxation in VASP, 6 runs (96 to 102 atoms): 503 to 964 s each on 16 vCPUs (AMD EPYC, Intel Xeon).", "r²SCAN response to a field in VASP, 4 runs (96 to 102 atoms): 2,402 to 3,431 s each on 16 vCPUs (AMD EPYC, Intel Xeon).", "r²SCAN response to a field in VASP (again, by damped steps, as the Born charges had missed their sum rule), 4 runs (96 to 102 atoms): 3,546 to 5,805 s each on 16 vCPUs (AMD EPYC).", "r²SCAN+rVV10 force constants in VASP, 4 runs (96 to 102 atoms): 485 to 868 s each on 16 vCPUs (AMD EPYC, Intel Xeon).", "r²SCAN+rVV10 elastic constants in VASP, 6 runs (96 to 102 atoms): 719 to 1,311 s each on 16 vCPUs (AMD EPYC, Intel Xeon).", "HSE06 levels in VASP, 4 runs (96 to 102 atoms): 175 to 399 s each on 16 vCPUs (AMD EPYC, Intel Xeon).", "r²SCAN optical spectrum in VASP, 4 runs (96 to 102 atoms): 496 to 1,058 s each on 16 vCPUs (AMD EPYC, Intel Xeon)."]}